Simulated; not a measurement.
{"formula": "Rb6U2Mo4O21", "space_group": "P-1", "property": "effective masses", "method": {"name": "r²SCAN without spin–orbit coupling or phonons, as the bare bands' conductivity masses, averaged over each edge's carriers at 300 K", "program": "The DFT code and BoltzTraP2 26.3.1"}, "notes": ["A carrier's mass is the harmonic mean over directions.", "The distance to the next band is the least at one k-point, among the states within 0.1 eV of the edge.", "A density-of-states mass gives the effective density of states at 300 K, and can lie under the conductivity mass where a band isn't parabolic.", "Values are capped at 50 mₑ. A heavier mass is only rough, and the interpolation's noise can make it far too light.", "In reality an actinide's 5f bands are much changed by spin–orbit coupling and by correlation, which are left out, so the figures for any edge that is made of them are only a rough guide.", "Coordinates of k are in the reciprocal axes of the conventional cell.", "The remaining notes are on the crystal's structure and ground state.", "Where empty 5f levels set the gap, that in r²SCAN can be far narrower than a hybrid functional's, and we haven't tested it against measurement.", "With spin–orbit coupling a gap in r²SCAN is usually too narrow, so it needn't be nearer the real one than the gap without."], "caution": "Some of these results are doubtful; see the notes after them.", "structure": {"cell": {"a": 10.151, "b": 10.174, "c": 13.246, "alpha": 76.83, "beta": 76.2, "gamma": 65.18}, "sites": [["Rb", "2i", 0.0329, 0.281, 0.4305], ["Rb", "2i", 0.1143, 0.333, 0.7764], ["Rb", "2i", 0.1997, 0.9454, 0.9403], ["Rb", "2i", 0.3023, 0.5475, 0.0638], ["Rb", "2i", 0.4147, 0.1353, 0.2199], ["Rb", "2i", 0.4465, 0.725, 0.4308], ["U", "2i", 0.0875, 0.9435, 0.2685], ["U", "2i", 0.2963, 0.6629, 0.7317], ["Mo", "2i", 0.0506, 0.2883, 0.0927], ["Mo", "2i", 0.2605, 0.5, 0.3765], ["Mo", "2i", 0.309, 0.0442, 0.5954], ["Mo", "2i", 0.4777, 0.2361, 0.8631], ["O", "2i", 0.0144, 0.7529, 0.0029], ["O", "2i", 0.081, 0.8696, 0.157], ["O", "2i", 0.0937, 0.5993, 0.8177], ["O", "2i", 0.1087, 0.9998, 0.3816], ["O", "2i", 0.1135, 0.1207, 0.6314], ["O", "2i", 0.1085, 0.8643, 0.7659], ["O", "2i", 0.1588, 0.3862, 0.0295], ["O", "2i", 0.171, 0.1227, 0.1605], ["O", "2i", 0.1796, 0.6951, 0.3612], ["O", "2i", 0.1896, 0.4322, 0.5007], ["O", "2i", 0.2142, 0.4379, 0.2813], ["O", "2i", 0.247, 0.6503, 0.6121], ["O", "2i", 0.3519, 0.0879, 0.4596], ["O", "2i", 0.354, 0.8482, 0.2214], ["O", "2i", 0.3681, 0.6659, 0.8454], ["O", "2i", 0.3735, 0.85, 0.6343], ["O", "2i", 0.377, 0.1201, 0.667], ["O", "2i", 0.3761, 0.401, 0.7851], ["O", "2i", 0.3824, 0.1198, 0.8988], ["O", "2i", 0.4551, 0.4463, 0.3632], ["O", "2i", 0.4819, 0.7274, 0.0268]], "relaxed_in": "r²SCAN", "starting_structure": "a calculated one from the Materials Project"}, "values": {"electron_mass_mₑ": "over 50", "electron_masses_by_direction_mₑ": {"along [1−10]": "over 50", "at 14° from [11−1]": "over 50", "at 14° from c": "over 50"}, "electron_density_of_states_mass_mₑ": 35, "effective_density_of_conduction_states_at_300_K_per_cm3": 5.3e+21, "conduction_bottom_at": "zone-boundary point k = (0.5, 0, 0)", "distance_to_the_next_conduction_band_eV": 0.0, "hole_mass_mₑ": "over 50", "hole_masses_by_direction_mₑ": {"at 14° from b": "over 50", "along [10−1]": "over 50", "at 20° from [1−11]": "over 50"}, "hole_density_of_states_mass_mₑ": 19, "effective_density_of_valence_states_at_300_K_per_cm3": 2e+21, "valence_top_at": "zone-boundary point k = (0.5, 0.5, 0.5)", "distance_to_the_next_valence_band_eV": 0.01}, "ground_state": {"method": "r²SCAN", "program": "dft", "energy_above_hull_meV_per_atom": 0, "magnetic_order": "none"}, "notes_on_the_results": {"notes": ["The conduction band comes within 0.02 eV of its bottom at the zone-boundary point k = (0.5, 0.5, 0.5) too.", "Electrons, whose edge lies at the zone-boundary point k = (0.5, 0, 0): 920 mₑ along [1−10], 7600 at 14° from [11−1] and 29000 at 14° from c, with a harmonic mean of 2400. Their band comes within 0.02 eV of that edge at the zone-boundary point k = (0.5, 0.5, 0.5), where the gap counts as direct. Their density-of-states mass, with all bands and valleys, is 35.3 mₑ. Two bands meet at the edge, to within 5 meV.", "Holes, whose edge lies at the zone-boundary point k = (0.5, 0.5, 0.5): 320 mₑ at 14° from b, 340 along [10−1] and 540 at 20° from [1−11], with a harmonic mean of 380. Their density-of-states mass, with all bands and valleys, is 18.8 mₑ. At the edge's own wavevector, the next band lies 0.03 eV lower. Among the states within 0.1 eV of the edge, that vertical distance falls to about 0.01 eV.", "HSE06 puts the conduction bottom at Γ, so the electrons' masses may differ from these.", "HSE06 puts the valence top at zone-boundary point k = (0, 0.5, 0.5), so the holes' masses may differ from these.", "With spin–orbit coupling the conduction bottom is at Γ, so the electrons' masses may differ from these.", "The remaining notes are on the crystal's structure and ground state.", "The ground state's band edges weren't searched for again with spin–orbit coupling, so its gap with that may be too wide."], "on_the_method": {"known_error": "We have no test on bands as narrow as its electrons' and holes', whose masses depend strongly on the functional, and whose real carriers often hop as small polarons."}}, "run_times": {"this_property": ["r²SCAN single point with band energies, 7 runs (66 atoms, 12 k-points): from 45 s (bands at 26 k-points) to 5.2 min (bands at 160 k-points) on 16 vCPUs (Intel Xeon), summing to 23 min.", "BoltzTraP2, band interpolation and Boltzmann transport (66 atoms, 21 bands, 166 irreducible k-points): 6 s on 4 vCPUs (AMD EPYC).", "Together these used 6.1 vCPU-hours."]}}